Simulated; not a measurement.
{"formula": "Mg2Ir2Zn3", "space_group": "C2/m", "property": "relaxed structure and formation energy", "method": {"name": "r²SCAN", "program": "our DFT code", "known_error": "On alloys and other crystals with few anions or none in our tests, it missed measured formation enthalpies by 0.05 eV per atom and volumes by 1.5% on average. Its competing phases and elements may have used any of our builds. Put on one zero, their energies agreed within 0.13 meV per atom in nine of ten, but about one magnetic run in fifty ended in another state."}, "notes": ["A learned potential took the relaxation's first steps, and DFT finished it. No distortion of lower symmetry was looked for, except any that an order of spins or orbitals brings, so the crystal may be unstable against one.", "The values with spin–orbit coupling rest on a further run, with no atom moved. All the others leave it out. In our tests on six compounds, our DFT code and VASP differed by 0.01 eV per atom on average in the coupling's effect on the formation energy.", "The hull is built from a list of measured and predicted phases of these elements, in the same method. Most of those were relaxed by a learned potential and then loosely by DFT, which in a few left the potential's cell as it was.", "In our tests the cohesive energies of 22 transition metals missed by 0.4 eV per atom on average, and a compound carries its elements' errors in proportion.", "The states at the Fermi level are averaged over about 0.1 eV.", "A label such as Zn1 counts that element's sites, in the structure's order.", "The formation energy is relative to hcp Mg, fcc Ir and hcp Zn.", "Our list of phases has no other structure of this formula, so none was compared."], "values": {"formation_energy_eV_per_atom": -0.284, "energy_above_hull_meV_per_atom": 90, "cohesive_energy_eV_per_atom": 3.44, "band_gap_eV": 0.0, "states_at_fermi_level_per_eV_per_atom": 0.26, "unenhanced_sommerfeld_coefficient_mJ_per_K2_per_mol_of_atoms": 0.62, "density_g_per_cm3": 9.32, "volume_Å3_per_atom": 16.02, "magnetic_order": "none", "formation_energy_with_spin_orbit_eV_per_atom": -0.268, "band_gap_with_spin_orbit_eV": 0.0, "states_at_fermi_level_with_spin_orbit_per_eV_per_atom": 0.27, "dimensions_of_bonding": 3, "is_polar": false, "nearest_neighbours_Å": {"Ir–Zn": 2.53, "Mg–Ir": 2.64}, "neighbours": {"Mg": "4 Ir (1 at 2.64 and 3 at 2.71 Å) and 8 Zn at 2.84 to 3.10 Å", "Ir": "5 Zn (3 at 2.53 and 2 at 2.64 Å), 4 Mg (1 at 2.64 and 3 at 2.71 Å) and 1 Ir at 2.98 Å", "Zn1": "4 Ir at 2.53 Å, 2 Zn at 2.67 Å and 6 Mg (2 at 2.98 and 4 at 3.03 Å)", "Zn2": "3 Ir (1 at 2.53 and 2 at 2.64 Å), 4 Zn (1 at 2.67, 2 at 2.80 and 1 at 2.84 Å) and 5 Mg (1 at 2.84, 2 at 3.06 and 2 at 3.10 Å) [distorted cuboctahedron]"}, "shortest_distances_of_other_pairs_Å": {"Mg–Mg": 3.54}, "lowest_mixture_of_other_formulas": [{"formula": "MgIrZn", "space_group": "Imma", "share_of_atoms": 0.593, "formation_energy_eV_per_atom": -0.384, "structure_is_by_analogy": true}, {"formula": "Mg2IrZn3", "space_group": "R-3m", "share_of_atoms": 0.264, "formation_energy_eV_per_atom": -0.386, "structure_is_from": "Alexandria"}, {"formula": "Ir4Zn9", "space_group": "I4/mmm", "share_of_atoms": 0.143, "formation_energy_eV_per_atom": -0.305, "structure_is_from": "our own calculations"}], "energy_above_that_mixture_meV_per_atom": 90}, "structure": {"cell": {"a": 8.804, "b": 4.098, "c": 6.688, "beta": 111.63}, "sites": [["Mg", "4i", 0.3625, 0, 0.2208], ["Ir", "4i", 0.3456, 0, 0.8072], ["Zn", "2a", 0, 0, 0], ["Zn", "4i", 0.1337, 0, 0.4298]], "relaxed_in": "r²SCAN", "before_relaxation": {"source": "a calculated one from the Alexandria database", "space_group": "C2/m", "cell": {"a": 8.916, "b": 4.138, "c": 6.772, "beta": 111.94}, "sites": [["Mg", "4i", 0.3624, 0, 0.2211], ["Ir", "4i", 0.3466, 0, 0.8081], ["Zn", "2a", 0, 0, 0], ["Zn", "4i", 0.1324, 0, 0.4312]]}}, "notes_on_the_results": {"notes": ["No lower state came from starting with parallel spins."]}, "run_times": {"relaxation_and_ground_state": ["The learned potential PET-MAD, first guess at the structure, which DFT may not use (7 atoms): 7 s on 4 vCPUs (AMD EPYC).", "Our DFT code, r²SCAN single point, 4 runs (7 atoms): from 14 s (288 k-points, light settings) to 30 s (288 k-points, spin-polarised, light settings) on 4 vCPUs (Intel Xeon), summing to 88 s.", "Our DFT code, r²SCAN single point (7 atoms, 810 k-points): 14 s on 16 vCPUs (Intel Xeon).", "Our DFT code, r²SCAN relaxation, 2 runs (7 atoms): 16 s (384 k-points, 6 steps) and 16 s (810 k-points, 5 steps) on 16 vCPUs (Intel Xeon).", "Our DFT code, r²SCAN single point with band energies (7 atoms, 400 k-points, bands at 514 k-points): 12 s on 16 vCPUs (Intel Xeon).", "Our DFT code, r²SCAN single point with density of states (7 atoms, 192 k-points, 1,536-point k-mesh for the density of states): 12 s on 16 vCPUs (Intel Xeon).", "Our DFT code, r²SCAN+SOC single point with density of states (7 atoms, 192 k-points, 1,536-point k-mesh for the density of states): 35 s on 16 vCPUs (Intel Xeon).", "Together these used 34 vCPU-minutes."]}}